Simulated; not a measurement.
{"formula": "SrMgPd", "space_group": "Pnma", "property": "relaxed structure and formation energy", "method": {"name": "r²SCAN", "program": "dft", "known_error": "On alloys and other crystals with few anions or none in our tests, it missed measured formation enthalpies by 0.05 eV per atom and volumes by 1.5% on average. Its competing phases and elements may have used one too. Put on one zero, their energies agreed within 0.13 meV per atom in nine of ten, but about one magnetic run in fifty ended in another state."}, "notes": ["A learned potential took the relaxation's first steps, and DFT finished it. No distortion of lower symmetry was looked for, except any that an order of spins or orbitals brings, so the crystal may be unstable against one.", "The hull is built from a list of measured and predicted phases of these elements, in the same method. Most of those were relaxed by a learned potential and then loosely by DFT, which in a few left the potential's cell as it was.", "In our tests the cohesive energies of 22 transition metals missed by 0.4 eV per atom on average, and a compound carries its elements' errors in proportion.", "The states at the Fermi level are averaged over about 0.1 eV.", "Our list of phases has no other structure of this formula, so none was compared."], "values": {"formation_energy_eV_per_atom": -0.538, "energy_above_hull_meV_per_atom": 0, "cohesive_energy_eV_per_atom": 3.07, "band_gap_eV": 0.0, "states_at_fermi_level_per_eV_per_atom": 0.4, "unenhanced_sommerfeld_coefficient_mJ_per_K2_per_mol_of_atoms": 0.94, "density_g_per_cm3": 4.84, "volume_Å3_per_atom": 24.95, "magnetic_order": "none", "dimensions_of_bonding": 3, "is_polar": false, "nearest_neighbours_Å": {"Mg–Pd": 2.77, "Sr–Pd": 3.21}, "neighbours": {"Sr": "5 Pd (2 at 3.21, 1 at 3.24 and 2 at 3.29 Å), 6 Mg at 3.44 to 3.67 Å and 2 Sr at 3.87 Å", "Mg": "4 Pd (1 at 2.77, 2 at 2.80 and 1 at 3.04 Å), 2 Mg at 3.21 Å and 6 Sr at 3.44 to 3.67 Å [distorted cuboctahedron]", "Pd": "4 Mg (1 at 2.77, 2 at 2.80 and 1 at 3.04 Å) and 5 Sr (2 at 3.21, 1 at 3.24 and 2 at 3.29 Å)"}, "lowest_mixture_of_other_formulas": [{"formula": "Sr2MgPd2", "space_group": "Immm", "share_of_atoms": 0.556, "formation_energy_eV_per_atom": -0.57, "structure_is_by_analogy": true}, {"formula": "SrMg2Pd", "space_group": "Cmcm", "share_of_atoms": 0.444, "formation_energy_eV_per_atom": -0.445, "structure_is_from": "the Materials Project"}], "energy_above_that_mixture_meV_per_atom": -23}, "structure": {"cell": {"a": 7.646, "b": 4.453, "c": 8.794}, "sites": [["Sr", "4c", 0.0292, 0.25, 0.1782], ["Mg", "4c", 0.135, 0.25, 0.5593], ["Pd", "4c", 0.2797, 0.25, 0.8814]], "relaxed_in": "r²SCAN", "before_relaxation": {"source": "a calculated one from the Materials Cloud three-dimensional crystals database, as copied in the data set Massive Atomic Diversity", "space_group": "Pnma", "cell": {"a": 7.584, "b": 4.389, "c": 8.665}, "sites": [["Sr", "4c", 0.0291, 0.25, 0.1777], ["Mg", "4c", 0.137, 0.25, 0.561], ["Pd", "4c", 0.278, 0.25, 0.8791]]}}, "notes_on_the_results": {"notes": ["The formation energy is relative to fcc Sr (ferromagnetic in r²SCAN, unlike the real metal; the moments lower it by about 8 meV per atom), hcp Mg and fcc Pd (ferromagnetic in r²SCAN, unlike the real metal; the moments lower it by about 10 meV per atom).", "The relaxed crystal is itself among the listed phases, one built by analogy with a form of SrMgPt.", "No lower state came from starting with parallel spins."]}, "run_times": {"relaxation_and_ground_state": ["r²SCAN single point, 4 runs (12 atoms): from 12 s (45 k-points, spin-polarised) to 21 s (108 k-points, spin-polarised, light settings) on 4 vCPUs (AMD EPYC), summing to 65 s.", "r²SCAN single point (12 atoms, 320 k-points): 11 s on 16 vCPUs (AMD EPYC).", "r²SCAN relaxation, 2 runs (12 atoms, 4 steps): 9 s (144 k-points) and 18 s (320 k-points) on 16 vCPUs (AMD EPYC).", "r²SCAN single point with band energies (12 atoms, 168 k-points, bands at 158 k-points): 13 s on 16 vCPUs (AMD EPYC).", "Together these used 18 vCPU-minutes."]}}